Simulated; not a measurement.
{"fragment": "H", "formula": "H", "covered_by": "N*, 19 in the cell, or 13.9 a nm²", "face": "γ-TiAl(110)", "about": "Part of a network of reactions for the thermal atomic layer deposition of TiAl on itself. The slab was cut from the crystal at rev-vdW-DF2's lattice (a = 2.808, c = 4.064 Å), and is 8.4 Å thick, with its lowest 57% of atoms held and Al outermost. Its indices are those of the usual four-atom cell, whose a is √2 times that one. In rev-vdW-DF2 it had the lowest surface energy, by only 1 to 3%, of 8 endings of 5 low-index faces that aren't polar, each in its smallest cell, at chemical potentials midway between those of the film's equilibria with its two neighbouring solids. In rev-vdW-DF2's tests of this slab with Cl, CO and an adatom, a finer k-mesh than the energies' moved an energy of adsorption by up to 0.02 eV (1.3%), a wider cell (where the site was the same) by 0.02 eV (1.4%), and more held layers by 0.09 eV (6.0%), where the percentages are of those energies' mean size. The film is taken to be this form of the crystal, though it may grow in another, or be amorphous. The clean slab has no moment in rev-vdW-DF2, but r²SCAN+rVV10 has a magnetic state that is 5 meV an atom lower, which isn't used.", "method": "Plane-wave PAW DFT in our DFT code. rev-vdW-DF2 made the structures and vibrations, from starts that learned potentials proposed, and r²SCAN+rVV10, optB88-vdW and RPBE are single points on those structures. optB88-vdW is close kin to rev-vdW-DF2, so their agreement shows little. RPBE has no dispersion, so it binds large fragments too weakly, to the slab and to each other. A star marks what is adsorbed. Energies are electronic, with no zero-point energy unless they say so. PET-MAD ran with D3 dispersion. The slab is Al48Ti36, with its lowest 48 atoms held, in a cell of 1.37 nm² by 22.5 Å, with a dipole correction. Its k-mesh is 2×2 shifted for structures and 3×3 for energies, which are extrapolated from a Gaussian smearing of 0.2 eV. Each energy had a search for lower electronic states. rev-vdW-DF2's also tested for a magnet, and the other methods have spin only where it found one. In a bond or a structure the slab's atoms are marked (s) and the layer's (l), and z is from the slab's highest atom under the layer alone. Atoms count as bonded within 1.22 times the sum of their covalent radii plus 0.1 Å, and hollows of different stacking aren't told apart. Wavenumbers are with the slab held still, so by the reduced mass the stretch of a bond to one of its atoms is too low, by up to about half where that atom is much the lighter. The layer is held still too, so the stretch of a heavy atom's bond to one of its light atoms can be several times too low. The layer's copies are spectators, and whatever the equation names is added to them. Every structure has that same count, which stay whole on the slab but are arranged anew, and its energy is taken against the layer alone, as its own search arranged it, which needn't be the lowest way. What is added can squeeze the spectators into the rest of a small cell, which can cost more than on a wide face at this coverage. Only a metal atom that is added, bare or in a complex, may bond to spectators, and not if one of its ligands is their like. Any other bond to one counts as another species, and so as another step. Whether such a layer would form, or last at a process's temperature, isn't tested here.", "the_layer_alone_in_rev-vdW-DF2": {"copies_by_their_bonds": {"N to 2 Al and 2 Ti": 7, "N to 2 Al and 1 Ti": 6, "N to 2 Al and 4 Ti": 3, "N to 3 Al and 2 Ti": 2, "N to 3 Al and 3 Ti": 1}, "copies_under_a_slab_atom": 13, "it_rebuilds_the_face": "It moves atoms of the slab by up to about 1.5 Å."}, "known_errors": ["Against 9 binding energies of H, O and small molecules on Ru, Rh and Ir, derived from measurements, the mean absolute error was 0.33 eV (29% of the mean size) in rev-vdW-DF2, 0.49 (43%) in r²SCAN+rVV10, 0.33 (29%) in optB88-vdW and 0.29 (25%) in RPBE. In rev-vdW-DF2, all of them were too strong. RPBE's error is mostly that of NH₃ and two alkanes, which it binds too weakly or not at all. In rev-vdW-DF2, 7 differences between them of over 0.2 eV (0.61 on average) were 25% off, and 100% had the right sign. So rev-vdW-DF2 missed our pass mark (0.2 eV and 25%, with differences under 50% off and 85% right in sign). Trends between faces are barely tested. No measured case had a halogen, a precursor or a large ligand, or was on Mo or a compound.", "That check is of clean faces. Among spectators only two values were checked, water's binding among O on Ru and CO's barrier to burning among O on Rh (with 0.44 of a layer, against the measured 0.5), and the mean absolute error was 0.18 eV (20% of the mean size) in rev-vdW-DF2, 0.33 (37%) in r²SCAN+rVV10, 0.18 (21%) in optB88-vdW and 0.27 (30%) in RPBE. These are too few for a pass.", "A lower arrangement may exist. A fragment that is no step's reactant has seldom had such a start.", "Of 161 random states and tops on covered faces, a search twice as long from another seed found one lower by over 0.1 eV for 29 (18%), by 1.12 eV at most, and only a higher one for 25. It found one for 1 of the 2 that had none.", "In 14 random cases with no spin in the narrower cells, VASP's r²SCAN+rVV10 gave the saddles' heights over their two ends within 0.008 eV of this program's on average (1.0% of their mean size), and 0.04 eV at worst."], "search": "The learned potential PET-MAD relaxed 124 starts, and then 64 changes to the lowest. Some were set aside, as two spectators came within bonding distance (27 starts); one of the slab's atoms left its site (13 starts); it bonded to a spectator (3 starts). Another learned potential relaxed the lowest again. DFT relaxed 3 of the proposed structures.", "reaction": "0.5 H2(g) → H*", "its_energy_eV": {"covered": {"rev-vdW-DF2": -1.07, "r²SCAN+rVV10": -1.26, "optB88-vdW": -1.08, "RPBE": -0.95, "range": "0.31 eV, 28% of their mean size (0.19 eV without RPBE)", "signs": "agree"}, "clean": {"rev-vdW-DF2": -0.57, "r²SCAN+rVV10": -0.64, "optB88-vdW": -0.55, "RPBE": -0.4}}, "rise_from_the_clean_face_eV": {"rev-vdW-DF2": -0.5, "r²SCAN+rVV10": -0.63, "optB88-vdW": -0.53, "RPBE": -0.54, "range": "0.13 eV, 24% of their mean size (0.13 eV without RPBE)", "signs": "agree"}, "in_rev-vdW-DF2": {"bonded": "H to 2 Al", "bonded_on_the_clean_face": "H to 1 Al and 2 Ti", "bonds_to_the_slab_Å": {"H1–Al(s)": [1.76, 1.78]}, "bader_charge_e": "not given, as its basins were doubtful", "work_function_eV": {"the_layer_alone": 4.09, "with_it": 3.93}, "wavenumbers_cm-1": "722 1169 1318", "to_the_nearest_spectators_Å": ["H1–N(l) 2.57", "H1–N(l) 2.89", "H1–N(l) 2.90"], "structure_Å": "H1 0.00 0.00 0.56; Al(s) 0.05 1.23 -0.73; Al(s) -0.20 -1.42 -0.46; N(l) 0.14 -0.30 -1.99; N(l) -1.74 1.62 -1.08; N(l) -1.96 -1.51 -0.94"}, "notes_on_the_results": {"doubts": ["H*, with the layer, moves an atom of the slab by about 1.53 Å, so it doesn't simply lie on the face as that was cut."]}, "run_times": ["a search for a fragment's layers with the learned potential PET-MAD (108 atoms): 4,782 s on 16 vCPUs (AMD EPYC).", "anneals by molecular dynamics, and relaxations with a learned potential, and not DFT (103 atoms): 100 s on one shared H100.", "relaxations with a learned potential, and not DFT, 2 runs (103 to 104 atoms): 2 s each on one shared H100.", "rev-vdW-DF2 relaxation of a slab in our DFT code, 8 runs (103 to 104 atoms): 83 to 137 s each on 16 vCPUs (AMD EPYC, Intel Xeon).", "rev-vdW-DF2 single point on a slab in our DFT code, with a search for lower electronic states, 3 runs (103 to 104 atoms): 31 to 429 s each on 16 vCPUs (AMD EPYC, Intel Xeon).", "a search for a fragment's poses with the learned potential PET-MAD (85 atoms): 54 s on 16 vCPUs (AMD EPYC).", "a search for a fragment's poses among spectators with the learned potential PET-MAD (104 atoms): 1,519 s on 16 vCPUs (Intel Xeon).", "r²SCAN+rVV10 single point on a slab in our DFT code, with a search for lower electronic states, 2 runs (103 to 104 atoms): 180 to 274 s each on 16 vCPUs (AMD EPYC, Intel Xeon).", "optB88-vdW single point on a slab in our DFT code, with a search for lower electronic states, 2 runs (103 to 104 atoms): 77 to 84 s each on 16 vCPUs (AMD EPYC, Intel Xeon).", "RPBE single point on a slab in our DFT code, with a search for lower electronic states, 2 runs (103 to 104 atoms): 57 to 61 s each on 16 vCPUs (AMD EPYC, Intel Xeon).", "rev-vdW-DF2 force constants of an adsorbate by finite differences in our DFT code (104 atoms): 282 s on 16 vCPUs (Intel Xeon)."]}